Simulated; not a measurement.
{"formula": "Mg5Bi2", "space_group": "C2/c", "property": "band gap", "method": {"name": "HSE06, without phonons or spin–orbit coupling, but for the values that name the coupling", "program": "dft", "known_error": "In our tests HSE06 closed several narrow gaps, of up to 0.3 eV, and an optical one of 0.75 eV. A zero can also be false where the real crystal has a lower symmetry."}, "values": {"band_gap_eV": 0.0, "band_gap_with_spin_orbit_eV": 0.0}, "structure": {"cell": {"a": 16.26, "b": 5.546, "c": 7.775, "beta": 90.58}, "sites": [["Mg", "4e", 0, 0.188, 0.25], ["Mg", "8f", 0.1525, 0.1782, 0.9691], ["Mg", "8f", 0.2206, 0.3511, 0.3181], ["Bi", "8f", 0.0927, 0.3046, 0.5967]], "relaxed_in": "r²SCAN+rVV10", "starting_structure": "a calculated one from the Alexandria database"}, "ground_state": {"method": "r²SCAN+rVV10", "program": "dft", "energy_above_hull_meV_per_atom": 146, "band_gap_eV": 0.0, "band_gap_with_spin_orbit_eV": 0.0, "magnetic_order": "none"}, "notes_on_the_results": {"notes": ["When HSE06 is made self-consistent with spin–orbit coupling, there is still no gap."]}, "run_times": {"this_property": ["HSE06 single point with band energies (14 atoms, 50 k-points, bands at 10 k-points): 67 s on 16 vCPUs (Intel Xeon).", "r²SCAN+SOC single point with band energies (14 atoms, 72 k-points, with a search for the band edges over many further k-points): 67 s on 16 vCPUs (Intel Xeon).", "HSE06+SOC single point with band energies (14 atoms, 50 k-points, bands at 3 k-points): 2.0 min on 32 vCPUs (AMD EPYC).", "r²SCAN single point (14 atoms, 24 k-points): 18 s on 4 vCPUs (Intel Xeon).", "r²SCAN single point (14 atoms, 270 k-points): 7 s on 16 vCPUs (AMD EPYC).", "r²SCAN single point with band energies (14 atoms, 144 k-points, bands at 164 k-points): 17 s on 16 vCPUs (AMD EPYC).", "Together these used 1.8 vCPU-hours."]}}